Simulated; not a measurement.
{"material": "amorphous Ge₃₁Sb₁₁Te₅₈", "nominal_atomic_percent": {"Ge": 31.0, "Sb": 11.0, "Te": 58.0}, "how_its_cells_were_made": "A learned potential (a NEP) cooled 6 melts of about 100 atoms (starting temperature 1200 K) at 0.7 to 2.1 K/ps, under 0.3 GPa, and another, PET-MAD, annealed them. VASP, in r²SCAN+rVV10 without spin, then relaxed each glass's atoms and volume at 0 K. The melts were cooled under a load, which was chosen to bring six trial glasses near their measured densities. So fast a quench leaves more disorder than a real glass has, and the composition may really crystallise or unmix.", "cell": "Number 5 of 6. One cell's values scatter about the glass's.", "atoms_in_the_cell": {"Ge": 30, "Sb": 10, "Te": 56}, "structure": {"method": "A learned potential's quench, last relaxed in r²SCAN+rVV10 by our DFT code.", "cubic_cell_side_angstrom": 14.595, "positions_angstrom": {"Ge": [[4.23, 13.34, 14.48], [9.42, 5.27, 4.66], [3.63, 12.47, 10.47], [11.08, 3.68, 10.55], [0.98, 9.86, 10.52], [6.23, 8.46, 12.95], [4.82, 4.17, 12.64], [10.53, 10.17, 7.53], [12.27, 7.42, 10.02], [7.72, 9.1, 9.48], [7.34, 13.07, 8.81], [2.2, 10.53, 6.43], [12.08, 1.08, 1.41], [13.82, 8.46, 6.97], [14.12, 9.8, 2.88], [13.9, 7.88, 13.9], [5.29, 13.85, 7.41], [7.25, 4.17, 3.97], [9.18, 1.59, 8.19], [6.1, 2.84, 5.71], [0.53, 13.35, 2.7], [7.85, 4.67, 14.44], [4.58, 6.53, 6.73], [10.06, 8.35, 5.85], [11.2, 13.92, 13.0], [7.15, 12.35, 1.99], [1.3, 3.96, 4.34], [3.61, 11.95, 3.19], [4.15, 7.54, 9.76], [14.56, 4.55, 12.11]], "Sb": [[1.86, 6.84, 13.78], [2.14, 1.26, 11.98], [3.2, 3.01, 8.06], [11.16, 11.8, 1.64], [6.38, 10.68, 5.6], [7.56, 8.22, 1.84], [3.64, 2.35, 14.28], [12.82, 1.18, 10.01], [8.33, 0.04, 0.66], [12.46, 3.17, 6.43]], "Te": [[5.63, 6.27, 4.17], [2.58, 8.01, 1.69], [7.83, 0.91, 6.08], [8.73, 8.62, 13.92], [8.56, 0.25, 10.32], [4.44, 0.48, 9.65], [11.27, 3.38, 3.86], [8.69, 10.45, 3.27], [10.29, 14.22, 2.98], [0.94, 7.8, 8.88], [12.78, 11.7, 4.03], [14.04, 1.92, 12.8], [13.52, 5.6, 3.99], [2.13, 13.13, 12.83], [5.43, 6.17, 14.36], [9.16, 12.41, 13.62], [11.45, 0.62, 7.28], [11.77, 6.76, 7.33], [3.08, 14.48, 1.92], [1.44, 10.69, 1.33], [3.16, 5.09, 2.57], [12.44, 13.11, 10.84], [12.4, 8.55, 1.38], [10.23, 1.73, 13.42], [14.41, 1.41, 2.9], [0.57, 7.98, 4.59], [12.41, 5.59, 13.56], [9.49, 4.15, 8.4], [9.51, 6.23, 2.15], [2.03, 5.41, 6.59], [13.49, 4.66, 9.66], [5.9, 13.23, 4.19], [1.95, 12.95, 5.14], [7.64, 8.03, 7.02], [3.2, 5.1, 10.8], [1.28, 4.36, 0.48], [14.58, 1.29, 5.82], [9.05, 12.23, 6.9], [13.57, 9.94, 12.29], [5.84, 4.29, 7.91], [10.22, 9.56, 10.06], [5.81, 0.47, 13.32], [13.17, 13.39, 0.18], [3.97, 9.4, 4.55], [6.82, 2.9, 1.7], [7.13, 3.28, 11.99], [6.8, 11.26, 10.69], [5.27, 11.0, 0.57], [10.38, 6.1, 11.67], [13.05, 10.85, 7.73], [6.78, 7.0, 10.72], [1.15, 12.19, 9.28], [0.75, 0.98, 8.76], [3.73, 1.8, 5.48], [3.29, 9.38, 11.74], [4.47, 11.13, 7.83]]}}, "density": {"method": "The volume that VASP's r²SCAN+rVV10 gave after the learned potential's quench.", "known_error": "It was about 4% under the measured density in 32 chalcogenide glasses and films.", "g_per_cm3": 5.63}, "thermal_conductivity": {"method": "Calculated by the harmonic theory of Allen and Feldman, in r²SCAN+rVV10 without spin, by our plane-wave PAW DFT code. That relaxed the cell's atoms again at its volume, to 0.003 eV/Å, and found its force constants by perturbation theory, at 300 eV and Γ. They were interpolated to 4×4×4 wavevectors. The long-ranged forces of the Born charges are left out in this cell, where the filled and empty levels at that k-point, which may be a defect's, lie within 0.5 eV, and the levels there are smeared by 0.05 eV. A mode's diffusivity sums its couplings to the others by the heat flux, and we gave that sum's delta function a Gaussian's standard deviation of 0.31 meV, which is four spacings of the lower half of the modes. The modes have Bose–Einstein statistics, and the structure is frozen at every temperature. Anharmonicity, the long free paths of sound waves, any electrons' heat and a film's interfaces are left out.", "known_error": "It usually reads low, and it failed its check on changes. For about 35 chalcogenide glasses and films at room temperature, it gave a median of about 0.75 of the measured value, and 0.6 to 1.15 for eight in ten. Most bulk selenides read about 0.7, as did Ge₂Sb₂Te₅, the best-measured film, while one laboratory's films and two Te-rich glasses mostly read high. It followed the changes among bulk Ge–Ga–Se glasses, but among like tellurides it did worse than assuming none. Other temperatures are unchecked, and many such glasses soften or crystallise below 600 K.", "at_300_k_w_per_m_k": 0.161, "along_x_y_and_z_at_300_k_w_per_m_k": [0.167, 0.154, 0.164], "by_temperature_w_per_m_k": {"100 K": 0.152, "150 K": 0.157, "200 K": 0.16, "250 K": 0.161, "300 K": 0.161, "400 K": 0.162, "500 K": 0.162, "600 K": 0.162}}, "notes_on_the_results": {"remarks": ["4 of the 6 melts showed Bragg peaks at first, and ended amorphous only when cooled again, faster."]}, "run_times": ["r²SCAN+rVV10 relaxation, perturbation theory and Allen–Feldman sums in our DFT code (96 atoms): 849 s on 16 vCPUs (AMD EPYC)."]}